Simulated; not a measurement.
{"formula": "Y6C3Te2", "space_group": "C2/m", "property": "orbital make-up of the electronic states", "method": {"name": "r²SCAN, with Löwdin's projections of the states", "program": "our DFT code", "known_error": "In our tests on 61 crystals, our DFT code and VASP agreed within 0.05 eV on a centre and 1 point on a share nine times in ten, but another choice of orbitals often changes a share by 10 to 60% of itself, and typically moves a centre by 0.1 eV, or by 0.3 for an early metal's d and 0.7 for a metal's p."}, "notes": ["Our DFT code projects the states on free atoms' orbitals, made orthogonal by Löwdin's method, and our own script averages over energy, so counts and shares are approximate.", "A shell's centre is the mean energy of the middle 80% of its filled states, over all its element's atoms, and its marks are the means around their 10% and 90% points. Its count includes its share of the bonds, so a formally empty shell has one too.", "Energies are from the Fermi level, and states are counted down to −17 eV. A shell may have gaps between its marks, so its centre is a mean and needn't be a level. Weight in a distant band can pull a mark far out, and the centre too.", "Densities of states are of both spins, and are converged to about 5%, except beside narrow peaks and in dips. Those at the Fermi level are averaged over about 0.1 eV, so beside a steep edge they take in its tail.", "The rest of the states lies in shells that aren't named, such as most elements' outer s, or in no orbital, as between the atoms. Most metals' empty p shells aren't projected on, so their neighbours' counts and shares take in part of that weight.", "The d shell of Y is wide enough to take in part of the neighbours' states, so its weight in the filled states and at the Fermi level can be too high.", "These states are calculated without spin–orbit coupling, which would split Te 5p.", "The remaining notes are on the crystal's structure and ground state.", "r²SCAN can give a metal moments that are too large, or that the real one lacks, and can choose the wrong order."], "structure": {"cell": {"a": 6.49, "b": 11.252, "c": 7.405, "beta": 107.13}, "sites": [["Y", "4i", 0.2708, 0, 0.8187], ["Y", "8j", 0.228, 0.1674, 0.1851], ["C", "2a", 0, 0, 0], ["C", "4g", 0, 0.3297, 0], ["Te", "4h", 0, 0.1658, 0.5]], "relaxed_in": "r²SCAN", "starting_structure": "a calculated one from the Alexandria database"}, "values": {"filled_shells": {"Y 4d": {"electrons_per_atom": 1.9, "centre_eV": null, "lower_mark_eV": null, "upper_mark_eV": -0.7}, "C 2p": {"electrons_per_atom": 3.4, "centre_eV": -2.03, "lower_mark_eV": -3.0, "upper_mark_eV": -1.6}, "Te 5s": {"electrons_per_atom": 1.6, "centre_eV": -12.11, "lower_mark_eV": -12.5, "upper_mark_eV": -11.0}, "Te 5p": {"electrons_per_atom": 4.6, "centre_eV": -3.7, "lower_mark_eV": null, "upper_mark_eV": -2.0}}, "states_at_the_fermi_level_per_eV_per_atom": 0.3, "mean_states_per_eV_per_atom_in_ranges_from_the_fermi_level": {"−1.5 to 0 eV": 0.17, "−0.3 to 0 eV": 0.24, "0 to 0.3 eV": 0.4, "0 to 1.5 eV": 0.43}, "shares_at_the_fermi_level_percent": {"Y 4d": 87, "C 2p": 3, "Te 5p": 2, "the rest": 7}, "states_at_the_fermi_level_per_eV_per_atom_of_its_element": {"Y 4d": 0.48, "C 2p": 0.037, "Te 5s": 0.002, "Te 5p": 0.039}}, "ground_state": {"method": "r²SCAN", "program": "our DFT code", "energy_above_hull_meV_per_atom": 0, "magnetic_order": "ferromagnetic"}, "notes_on_the_results": {"notes": ["Part of Y 4d lies far down, among the s bands, which pull its lower mark down to −8.6 eV, and can pull its centre too, which comes out at −2.83 eV, so neither is given as a value.", "Part of Te 5p lies far down, among the s bands, which pull its lower mark down to −4.9 eV, so that isn't given as a value.", "Within 1.5 eV of the Fermi level the density of states, per eV and atom and averaged over about 0.1 eV, is highest (0.92) at the lower end of that range. Within 1.5 eV of the Fermi level it is lowest (0.011) at −1.05 eV."]}, "run_times": {"this_property": ["Our DFT code, r²SCAN single point with density of states (11 atoms, 245 k-points, 1,440-point k-mesh for the density of states, spin-polarised): 1.9 min on 16 vCPUs (AMD EPYC)."]}}